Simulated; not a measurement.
{"film": "amorphous In–Ga–Zn oxide (In:Ga:Zn = 3:1:1)", "defect": "one Cl in place of an O", "series": "Cl atoms in place of O in amorphous In–Ga–Zn oxide (In:Ga:Zn = 3:1:1), from site to site", "method": "Plane-wave PAW DFT in our DFT code, at the one k-point (¼, ¼, ¼) and at the film's own fixed lattice. r²SCAN found the structures, with the middle of a smooth cutoff at 330 eV in the searches and then at 540 eV. HSE06, DD-PBE0 and HISS are single points at those structures, at 510 eV. DD-PBE0 has 1/ε∞ = 0.26 of exact exchange, by the film's calculated ε∞, and HISS is a double range-separated hybrid. An even number of electrons was relaxed without spin, and then tested for a lower magnetic state in r²SCAN, but not in the hybrids. \"HSE06, relaxed\" is no single point, but has each structure converged again in HSE06. At each charge DFT relaxed starting structures about the site. Where a first round of those gave a form of the wanted sort, with an even number of electrons, a learned potential proposed more. The lowest form of that sort was taken, which needn't be the lowest in the cell. Where hops were searched, it then settled, step by step, into any lower minimum that it reaches with its charge kept, either over less than 0.2 eV or, if that minimum is no hop away, by a way no higher than its lowest hop. The film wasn't annealed about it. At +1 it's the ion Cl⁻ at the chosen O's site, or within 2.5 Å of it. At −1, r²SCAN searched for a form that traps two further electrons on metals, of which one lies within 4.2 Å of that site or of the ion. Where there is none, or the level (+1/−1) lies over the conduction edge, it's a shallow donor as far as this search shows, and any such trap is at most metastable. Its starts had the ion at or beside its site, so that form and level are for an ion that has had no time to diffuse away. Parting into a neutral vacancy and a distant ion is often lower, and is estimated apart, where both were calculated. That adds the vacancy's formation energy to that of the added ion that is its cell's lowest in r²SCAN, with no interaction or barrier. Charge 0 wasn't searched, since all three traps of one electron that we tested gave it to the band in a larger cell. A formation energy has the Fermi level at the same method's conduction edge, counts Cl from ½Cl₂ and O from ½O₂ at rest, and has Kumagai and Oba's correction for a charge's images. A level (q/q′) is the Fermi level at which those charges' lowest forms tie. Unless they say otherwise, levels are counted from the same method's conduction edge in the perfect cell, with its atoms at rest, so a positive one is in the band. The valence edge is that cell's highest filled level, and a level under it means that the holes would rather be in the band. Two charges' forms may lie at different places, and what is calculated from both then includes the energy of that move. The edges are from a 2×2×2 mesh through Γ. Electrons that spread over more than a quarter of the atoms are the band's, and give no value. Atoms' charges and spins, lengths and harmonic wavenumbers are r²SCAN's, the last with all but the defect's own atoms held. A free energy adds the ideal gases, those atoms' modes and an O₂'s spin states, less the chosen O's three modes for each O of the film that those atoms include or replace, and no other change in the film's vibrations or edges. To see whether the glass itself had relaxed, each of r²SCAN's forms was undone and relaxed, which can miss a gain. A form one hop away wasn't, and may include one. It's the end of a hop that was recorded, and others may end lower. In, Ga and Zn count as bonded to O, F or N within 2.65, 2.35 and 2.5 Å, and to Cl within 0.35 more. Two anions are bonded within 2.1 Å, or 2.3 with Cl. A metal's count of O leaves out an added O₂. Its bond to O is broken or made if it passes that length by 0.15 Å on both sides. Coordinates are in Å from the middle of the defect's anions, or from the O that has most of a lone hole, as are a form's distances to the chosen site and to other forms. The film's change leaves out any atom that is added or taken out, with its bonds.", "film's_making": "The film is modelled by 8 cubic, periodic and stoichiometric cells of 168 atoms, with no surface and no hydrogen of their own. A learned potential cooled each from a melt, at 10 K/ps from 1,900 to 700 K, at no pressure. r²SCAN relaxed the cells to zero pressure, though a cube keeps a shear stress of about 1 GPa, and aged them: it put a vacancy (neutral, and +2) or a proton at each O, or a hydride beside each metal atom, relaxed, undid that and relaxed again, and kept any form that was over 0.04 eV lower with no O–O or metal–metal bond. A wider search can still find lower ones. A sputtered or ALD film isn't made so, and its structure may differ.", "known_errors": "At 30 sites of ten such defects in three compositions, r²SCAN's search was repeated with up to twice the starts and other random shakes. Of their 55 forms, 51 kept their energy within 0.05 eV. The other four differed by 0.3 to 0.5 eV (20 to 35% of r²SCAN's mean gap), two each way, so a search can miss a lower form. The two that fell were among the five traps beside F or Cl, so the level (+1/−1) may well be too high, there by 0.15 eV. In cells four times as large, relaxed again in r²SCAN at the lower cutoff and with no new search, 55 formation energies moved by 0.13 eV, and 39 levels by 0.12 (root mean squares; both about 9% of that gap). Those of charged added O, of two holes and of two trapped electrons moved by up to 0.5. At the same structures, 16 r²SCAN levels differed in VASP by 0.04 eV, and 47 formation energies by 0.08 (root mean squares; 3 and 6% of that gap). At 15 sites this defect's formation energy at +1 was higher there, by 0.13 eV (9%) on average, for a reason that we haven't traced. From each method's conduction edge, 27 two-electron levels of added O, and of N, F or Cl in an O's place, lay on average 0.60 eV higher in r²SCAN than in the RPA with G₀W₀'s edge, and 0.42 higher in HSE06 (20 and 14% of G₀W₀'s gap). DD-PBE0's and HISS's differed from the RPA's by 2 and 4% of it (root mean squares).", "lab_check": "No energy or level of this defect in an amorphous film was compared with a measurement, so those and their trends with composition are unchecked. In crystals, the enthalpies of making ZnCl₂, GaCl₃ and InCl₃ from their metals' oxides and Cl₂, with O₂ given off, were compared with measured ones, at 298 K and with r²SCAN's harmonic modes. HSE06's were 0.06 eV off for each Cl (a root mean square; 25% of these small enthalpies), within our bar of 0.2 eV, r²SCAN's 28%, DD-PBE0's 24% and HISS's 9%. HSE06's changes between metals were off by 12% of the measured changes, within our bar of 50%. None has dispersion, which would lower these open crystals, so errors may cancel there. HSE06's gap of amorphous InGaZnO₄ is 21% under measured ones, and DD-PBE0's and HISS's are 8 to 9% over.", "cell": {"atoms": "In42 Ga14 Zn14 O98", "side_Å": 13.01, "film's_density_g/cm³": 6.27}, "site": "cell 1, site 124 (In3), an O that was chosen at random, apart from its cell's others", "that_O_in_the_perfect_film": {"its_metals_(and_how_many_O_each_has)": "In at 2.06 Å (5 O), In at 2.06 Å (5 O), In at 2.17 Å (6 O)", "Bader_charge_e": -1.26, "electron's_potential_energy_over_the_mean_at_O_eV": 0.01, "atoms_within_3.5_Å_of_it_xyz": "O 0.00 0.00 0.00; In 1.43 -0.26 -1.46; In -1.78 0.21 -1.03; In 1.19 -0.59 1.71; O 2.75 -0.93 0.14; O 1.59 1.40 2.03; O -0.13 -2.88 -0.89; O -1.38 -1.15 -2.65; O -1.46 2.17 1.96; O 2.64 1.54 -1.18; O -2.88 -1.52 -0.37; Zn -1.65 -2.88 0.22"}, "cell's_gap_eV": {"r²SCAN": 1.2, "HSE06": 2.21, "DD-PBE0": 3.0, "HISS": 3.12, "HSE06, relaxed": 2.32}, "calculated_static_permittivity_in_the_correction": 13.9, "charges": [{"charge": "+1", "starting_structures": "22", "it_is": "a chloride ion", "its_anions": [{"atom": "Cl", "its_metals_(and_how_many_O_each_has)": "In at 2.52 Å (5 O), In at 2.53 Å (5 O)", "Bader_charge_e": -0.65}], "from_the_chosen_site_Å": 0.9, "film's_change": {"furthest_move": "O by 1.08 Å", "move_over_0.5_Å": "6 O, 3 In and 1 Zn", "bonds_broken": "2 In–O, 2 Ga–O and 2 Zn–O", "bonds_made": "4 In–O, 1 Ga–O and 1 Zn–O"}, "atoms_within_3.5_Å_xyz": "Cl 0.00 0.00 0.00; In 1.90 -1.22 -1.12; In -2.15 -0.71 -1.12; O 1.61 0.62 2.39; O 2.84 0.75 -0.82; O -2.35 -1.84 0.69; O -1.46 1.39 2.31; In 2.34 1.89 0.95; O 2.53 -1.89 0.77; In 1.58 -1.40 2.50; O 1.43 -0.01 -2.95; O -1.95 0.88 -2.52", "its_own_atoms'_wavenumbers_cm⁻¹": [276, 216, 104], "formation_energy_eV": {"r²SCAN": 0.75, "HSE06": 0.78, "DD-PBE0": 1.09, "HISS": 0.84, "HSE06, relaxed": 0.81}, "of_which_the_images'_correction_in_r²SCAN_eV": 0.07, "to_add_for_a_free_energy_eV": {"against": "1 bar of Cl₂ and 0.2 bar of O₂"}}, {"charge": "−1", "starting_structures": "49, of which 23 shared their charge with a band, or had no bond to hold it", "it_is": "a chloride ion, with two electrons trapped near it", "its_anions": [{"atom": "Cl", "its_metals_(and_how_many_O_each_has)": "In at 2.44 Å (5 O), In at 2.63 Å (3 O)", "Bader_charge_e": -0.64}], "trapped_electrons": {"of_the_highest_filled_level": "In with 4 O has 17% (and gains 0.62 e), In with 3 O has 15% (and gains 0.53 e)", "closest_of_those_metals": "In–In at 2.74 Å, against 3.20 in the perfect film"}, "from_the_chosen_site_Å": 1.18, "film's_change": {"furthest_move": "O by 2.72 Å", "move_over_0.5_Å": "10 O, 2 In and 1 Zn", "bonds_broken": "9 In–O and 1 Ga–O", "bonds_made": "7 In–O and 3 Ga–O"}, "atoms_within_3.5_Å_xyz": "Cl 0.00 0.00 0.00; In -2.10 -0.83 -0.92; In 1.53 -2.14 -0.11; O 2.76 0.39 -0.75; O -1.35 1.13 2.52; O -1.88 0.76 -2.32; In 2.55 1.56 1.01; O 1.85 0.52 2.70; In 1.63 -1.56 2.56; O -1.28 -2.29 -2.22; O -3.44 0.57 0.13", "its_own_atoms'_wavenumbers_cm⁻¹": [284, 176, 93], "trapped_electrons'_Kohn–Sham_level_from_the_conduction_edge_eV": {"r²SCAN": -0.69, "HSE06": -1.34, "DD-PBE0": -2.08, "HISS": -1.95, "HSE06, relaxed": -1.32}, "formation_energy_eV": {"r²SCAN": 2.29, "HSE06": 2.16, "DD-PBE0": 1.81, "HISS": 1.9, "HSE06, relaxed": 2.14}, "of_which_the_images'_correction_in_r²SCAN_eV": 0.08, "to_add_for_a_free_energy_eV": {"against": "1 bar of Cl₂ and 0.2 bar of O₂"}}], "between_the_charges'_forms_in_r²SCAN_Å": {"+1 and −1": 0.3}, "levels_from_the_conduction_edge_eV": {"(+1/−1)": {"r²SCAN": 0.77, "HSE06": 0.69, "DD-PBE0": 0.36, "HISS": 0.53, "HSE06, relaxed": 0.66}}, "stablest_of_these_charges_at_the_conduction_edge,_before_any_hop": {"r²SCAN": "+1", "HSE06": "+1", "DD-PBE0": "+1", "HISS": "+1", "HSE06, relaxed": "+1"}, "those_methods_agree_on_it": true, "formation_energy_of_this_site's_bare_vacancy,_before_any_settling_elsewhere,_by_charge_eV": {"+2": {"r²SCAN": 3.06, "HSE06": 3.08, "DD-PBE0": 3.76, "HISS": 3.88}, "0": {"r²SCAN": 2.82, "HSE06": 2.52, "DD-PBE0": 2.54, "HISS": 2.8, "HSE06, relaxed": 2.53}}, "energy_of_filling_it_from_½Cl₂,_with_electrons_at_the_conduction_edge_eV": {"from charge 0 to +1": {"r²SCAN": -2.07, "HSE06": -1.74, "DD-PBE0": -1.46, "HISS": -1.96, "HSE06, relaxed": -1.72}, "from charge +2 to +1": {"r²SCAN": -2.31, "HSE06": -2.29, "DD-PBE0": -2.68, "HISS": -3.04}}, "if_it_parts_into_that_vacancy_and_a_distant_ion": {"added_ions_compared_in_this_cell": 1, "formation_energy_of_the_lowest_at_−1_eV": {"r²SCAN": -1.08, "HSE06": -0.9, "DD-PBE0": -1.27, "HISS": -1.42, "HSE06, relaxed": -0.93}, "its_sum_with_the_neutral_vacancy's_eV": {"r²SCAN": 1.74, "HSE06": 1.62, "DD-PBE0": 1.28, "HISS": 1.38, "HSE06, relaxed": 1.6}, "that_sum_over_the_searched_form_at_−1_eV": {"r²SCAN": -0.55, "HSE06": -0.54, "DD-PBE0": -0.53, "HISS": -0.52, "HSE06, relaxed": -0.54}, "level_(+1/−1)_with_that_sum,_from_the_conduction_edge_eV": {"r²SCAN": 0.49, "HSE06": 0.42, "DD-PBE0": 0.09, "HISS": 0.27, "HSE06, relaxed": 0.39}}, "notes": ["At charge +1, this is the form into which it settled while its hops were searched, 0.07 eV under the first search's lowest in r²SCAN. ", "At charge −1, the film doesn't go back once the defect is undone, but in r²SCAN stays 0.33 eV over where it began.", "In r²SCAN, HSE06, DD-PBE0, HISS and relaxed HSE06 it's a shallow donor here, unless the ion can leave its site behind, and this form at −1 is at most metastable."], "note_on_the_runs": "A run of rough relaxations has up to four, with the time of all and the steps of the longest.", "run_times": ["rough r²SCAN relaxations of a search, in our DFT code, 43 runs (168 atoms): 109 to 2,301 s each on 4 vCPUs (AMD EPYC, AMD EPYC 9755, Intel Xeon).", "relaxations with a learned potential, and not DFT (168 atoms): 9 s on one shared H100.", "r²SCAN relaxation and single point, in our DFT code, 5 runs (168 atoms): 222 to 311 s each on 8 vCPUs (AMD EPYC, AMD EPYC 9755, Intel Xeon).", "single points in HSE06, DD-PBE0, HISS, with the search for lower states, in our DFT code, 3 runs (168 atoms): 40 to 49 s each on one H100.", "HSE06 relaxation and single point, in our DFT code, 3 runs (168 atoms): 25 to 31 s each on one H100.", "r²SCAN force constants by finite differences, in our DFT code, 4 runs (168 atoms): 172 to 298 s each on 8 vCPUs (AMD EPYC, AMD EPYC 9755).", "the molecule Cl₂ in each method, with its modes, in our DFT code (2 atoms): 277 s on 8 vCPUs (Intel Xeon).", "the molecule O₂ in each method, in our DFT code (2 atoms): 46 s on one H200.", "rough r²SCAN relaxations of a search, in our DFT code (168 atoms): 60 s on 8 vCPUs (AMD EPYC).", "r²SCAN relaxation and single point, in our DFT code (168 atoms): 18 s on one H200.", "single points in HSE06, DD-PBE0, HISS, with the search for lower states, in our DFT code (168 atoms): 39 s on one H200.", "HSE06 relaxation and single point, in our DFT code (168 atoms): 21 s on one H200.", "single points in r²SCAN, HSE06, DD-PBE0, HISS, with the search for lower states, in our DFT code (168 atoms): 128 s on one H200.", "single points in HSE06, with the search for lower states, in our DFT code (168 atoms): 41 s on one H200."]}